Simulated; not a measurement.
{"formula": "Fe2O3", "space_group": "Ia-3", "property": "orbital make-up of the electronic states", "method": {"name": "r²SCAN+U (U = 2.5 eV on Fe), with Löwdin's projections of the states", "program": "our DFT code", "known_error": "In our tests on eleven compounds of Cr to Ni, VASP's U, which acts on other orbitals than our DFT code's, gave the d states 1 to 9 points more of the valence edge, in one made the lowest empty state another band's, and moved the d states' centre up by up to 0.4 eV and the anion's p down by up to 0.6 in the five where those were compared, while another choice of orbitals often changes a share by 10 to 60% of itself."}, "notes": ["Our DFT code projects the states on free atoms' orbitals, made orthogonal by Löwdin's method, and our own script averages over energy, so counts and shares are approximate.", "A shell's centre is the mean energy of the middle 80% of its filled states, over all its element's atoms, and its marks are the means around their 10% and 90% points. Its count includes its share of the bonds, so a formally empty shell has one too.", "What a shell has below the lowest energy that is counted, as in the 2s bands of N, O and F, is left out, so its count can be short.", "Energies are from the valence-band top, and states are counted down to −12 eV. A shell may have gaps between its marks, so its centre is a mean and needn't be a level. Weight in a distant band can pull a mark far out, and the centre too.", "The U lowers the filled states of the shell that it acts on and raises the empty ones, so these figures depend on its size.", "The shares of the highest filled and the lowest empty state are means over any states that are degenerate with them. Those within 0.3 eV can differ, since a flatter band nearby can outweigh that state.", "The rest of the states lies in shells that aren't named, such as most elements' outer s, or in no orbital, as between the atoms. Most metals' empty p shells aren't projected on, so their neighbours' counts and shares take in part of that weight.", "The remaining notes are on the crystal's structure and ground state.", "A real form can lie above another if it is made at high pressure or temperature. DFT can also misrank two forms, as r²SCAN puts rutile above anatase, and hcp Co above bcc.", "In our tests on oxides, the gap in r²SCAN with a U missed measured ones by 0.5 eV on average, and was about as often too wide as too narrow.", "r²SCAN+U can choose the wrong magnetic order, or give one to a crystal that really has none."], "caution": "The crystal's structure or ground state is in some doubt; see the notes after the results.", "values": {"filled_shells": {"Fe 3d": {"electrons_per_atom": 5.6, "centre_eV": -5.91, "lower_mark_eV": -7.3, "upper_mark_eV": -2.1}, "O 2p": {"electrons_per_atom": 5.2, "centre_eV": -3.18, "lower_mark_eV": -6.4, "upper_mark_eV": -0.8}}, "shares_within_0.3_eV_of_the_valence_band_top_percent": {"O 2p": 77, "Fe 3d": 21, "the rest": 2}, "shares_within_0.3_eV_of_the_conduction_band_bottom_percent": {"Fe 3d": 93, "O 2p": 5, "the rest": 2}, "shares_of_the_highest_filled_state_percent": {"O 2p": 79, "Fe 3d": 19, "the rest": 2}, "shares_of_the_lowest_empty_state_percent": {"Fe 3d": 93, "O 2p": 5, "the rest": 2}}, "structure": {"cell": {"a": 9.422}, "sites": [["Fe", "8a", 0, 0, 0], ["Fe", "24d", 0.284, 0, 0.25], ["O", "48e", 0.0944, 0.1424, 0.6314]], "relaxed_in": "r²SCAN+U (U = 2.5 eV on Fe)", "starting_structure": "a calculated one from the Materials Project"}, "ground_state": {"method": "r²SCAN+U", "program": "our DFT code", "energy_above_hull_meV_per_atom": 39, "magnetic_order": "antiferromagnetic"}, "notes_on_the_results": {"notes": ["The remaining notes are on the crystal's structure and ground state.", "The crystal lies 39 meV per atom above another structure of this formula, a measured one (COD 2101167) in space group R-3c.", "In its magnetic order, a distortion strains the crystal by up to 0.6% and shifts atoms by up to 0.04 Å, which is averaged out in the structure that is given."]}, "run_times": {"this_property": ["Our DFT code, r²SCAN+U single point with density of states (80 atoms, 3×3×3 k-mesh, 6×6×6 k-mesh for the density of states, spin-polarised): 18 min on 16 vCPUs (AMD EPYC)."]}}